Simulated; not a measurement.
{"formula": "VPd5Zn4", "space_group": "P4/mmm", "property": "electric field gradients and quadrupole couplings", "method": {"name": "r²SCAN", "program": "our DFT code", "known_error": "In our tests on 74 crystals, none a known magnet or with a U, 83 quadrupole couplings lay typically 10% from the measured ones, but small ones can be far off, and in four salts with nearly degenerate d orbitals Fe's Mössbauer splittings were mostly 1.6 to 3 times too large."}, "notes": ["The gradients are for atoms at rest. Vzz is the tensor's principal value of largest size. A coupling is the size of eQVzz/h, for the isotope's tabulated quadrupole moment Q (Stone, IAEA, INDC(NDS)-0833, 2021). A site's number counts its element's sites in the structure's order.", "The gradients are those of the magnetic state, whose order, uneven filling of the orbitals or slight distortion can give a site a gradient or an asymmetry that the structure's symmetry forbids. Where it makes a site's atoms differ, the largest is given. An NQR line leaves out the hyperfine field of that order, which would split it.", "The remaining notes are on the crystal's structure and ground state.", "r²SCAN can give a metal moments that are too large, or that the real one lacks, and can choose the wrong order."], "caution": "Some of these results are doubtful; see the notes after them.", "structure": {"cell": {"a": 2.853, "c": 17.281}, "sites": [["V", "1a", 0, 0, 0], ["Pd", "1d", 0.5, 0.5, 0.5], ["Pd", "2h", 0.5, 0.5, 0.1068], ["Pd", "2h", 0.5, 0.5, 0.3033], ["Zn", "2g", 0, 0, 0.2052], ["Zn", "2g", 0, 0, 0.4017]], "relaxed_in": "r²SCAN", "starting_structure": "a calculated one from the Alexandria database"}, "values": {"sites": {"V": {"Vzz_1e21_V_per_m2": 2.85, "asymmetry": 0.09, "Vzz_axis": "at right angles to c (towards a neighbouring V)", "isotope": "51V", "quadrupole_coupling_size_MHz": 3.58, "highest_NQR_line_MHz": 0.767}, "Pd1": {"Vzz_1e21_V_per_m2": 5.72, "asymmetry": 0.05, "isotope": "105Pd", "quadrupole_coupling_size_MHz": 91.3, "highest_NQR_line_MHz": 27.4}, "Pd2": {"Vzz_1e21_V_per_m2": 2.27, "asymmetry": 0.66, "isotope": "105Pd", "quadrupole_coupling_size_MHz": 36.2, "highest_NQR_line_MHz": 10.1}, "Pd3": {"Vzz_1e21_V_per_m2": 4.8, "asymmetry": 0.06, "isotope": "105Pd", "quadrupole_coupling_size_MHz": 76.5, "highest_NQR_line_MHz": 22.9}, "Zn1": {"Vzz_1e21_V_per_m2": -1.46, "asymmetry": 0.16, "isotope": "67Zn", "quadrupole_coupling_size_MHz": 4.3, "highest_NQR_line_MHz": 1.28}, "Zn2": {"Vzz_1e21_V_per_m2": -1.83, "asymmetry": 0.01, "isotope": "67Zn", "quadrupole_coupling_size_MHz": 5.41, "highest_NQR_line_MHz": 1.62}}}, "ground_state": {"method": "r²SCAN", "program": "our DFT code", "energy_above_hull_meV_per_atom": 8, "magnetic_order": "antiferromagnetic"}, "notes_on_the_results": {"notes": ["By Löwdin's projections, V's d orbitals hold 3.79 electrons, and dxy + dx²−y² − (dxz + dyz)/2 − dz² is +0.14, with z along the axis of Vzz. These counts move charge from anions to cations, so they compare only between sites with like neighbours, and to about 0.03 electron. A positive imbalance makes Vzz more positive, but uneven p orbitals, which aren't counted, often outweigh it.", "The gradient at Pd1, Pd2 and Pd3 is what is left of large parts that cancel. In our repeats of gradients over 0.3 × 10²¹ V/m² that passed our other checks, our DFT code's and VASP's sizes differed by over a quarter at 3 of 36 sites of Pd and 12 of 55 of Pt.", "At Pd1, Pd2, Pd3, Zn1 and Zn2, a coarser mesh of k-points may change the gradient by up to a quarter, or by 0.04 × 10²¹ V/m² where it is small."]}, "run_times": {"this_property": ["Our DFT code, r²SCAN single point with electric field gradients, 2 runs (20 atoms, spin-polarised): 83 s (288 k-points) and 2.4 min (702 k-points) on 16 vCPUs (AMD EPYC).", "Our DFT code, r²SCAN single point (20 atoms, 576 k-points, spin-polarised): 2.6 min on 16 vCPUs (AMD EPYC).", "Together these used 1.7 vCPU-hours."]}}